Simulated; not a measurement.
{"formula": "Ni2TiSn", "space_group": "Fm-3m", "property": "plasma frequency and Fermi velocity", "method": {"name": "r²SCAN", "program": "The DFT code and BoltzTraP2 26.3.1", "known_error": "In our tests on 28 metals, its plasma frequencies missed the measured ones by 13% in the median and were mostly too high, most of all in the magnets Fe and FeSn, at 1.7 and 2.6 times the measured."}, "notes": ["BoltzTraP2 interpolated the bands from 120 irreducible k-points. The sums over the Fermi surface are at 300 K, without spin–orbit coupling. The plasma frequency is Drude's, unscreened. All electrons are taken to have one mean free path λ, which isn't calculated. Correlations that make electrons heavier are left out."], "values": {"plasma_frequency_eV": 3.76, "rms_fermi_velocity_1e5_m_per_s": 3.64, "resistivity_times_mean_free_path_1e-16_ohm_m2": 12.9}, "structure": {"cell": {"a": 6.067}, "sites": [["Ni", "8c", 0.25, 0.25, 0.25], ["Ti", "4a", 0, 0, 0], ["Sn", "4b", 0.5, 0.5, 0.5]], "relaxed_in": "r²SCAN", "starting_structure": "a measured one from the Crystallography Open Database"}, "ground_state": {"method": "r²SCAN", "program": "dft", "energy_above_hull_meV_per_atom": 56, "magnetic_order": "none"}, "run_times": {"this_property": ["r²SCAN single point with band energies, 3 runs (4 atoms, 9×9×9 k-mesh): from 6 s (bands at 56 k-points) to 11 s (bands at 320 k-points) on 4 vCPUs (AMD EPYC), summing to 24 s.", "BoltzTraP2, band interpolation and Boltzmann transport, 2 runs (4 atoms, 3 bands): 4 s (56 irreducible k-points) and 4 s (120 irreducible k-points) on 4 vCPUs (AMD EPYC).", "Together these used 2.1 vCPU-minutes."]}}